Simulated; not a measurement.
{"formula": "Rb3Dy3PaS8", "space_group": "R-3m", "property": "magnetic ground state among collinear orders", "method": {"name": "r²SCAN+rVV10", "program": "our DFT code", "known_error": "On compounds of Ce, Yb and the actinides in our tests, it told rightly whether a magnet has a net moment or is an antiferromagnet in 29 of 41, and gave moments to 30 of 43 that have no magnetic order. Its competing phases and elements may have used any of our builds. Put on one zero, their energies agreed within 0.13 meV per atom in nine of ten, but about one magnetic run in fifty ended in another state."}, "notes": ["The moments are spins alone, and a site's is that within a sphere whose radius is about 0.4 of its atom's shortest bond.", "Few compounds of Pa have been made, so a missing competing phase is likelier than usual.", "Dy is calculated as trivalent, with its 4f electrons held in the core, so their moment and levels are left out. Its PAW file is pslibrary's, regenerated with an added f projector that was set by agreement with VASP.", "A partly filled 5f shell has several states in r²SCAN, and a calculation can end in one that is up to 0.1 eV per atom above the lowest, with another gap and another ranking of the magnetic orders.", "The moments on protactinium are the spins alone, without the orbital moment, which opposes the spin and is usually as large or larger. The real moments on protactinium, and their order, may be quite different, or they may vanish.", "r²SCAN puts the filled 5f levels of protactinium too high and the empty ones too low, so the real gap may be much wider than r²SCAN's.", "The nearest spins form triangles, whose three spins can't all be opposed. So a non-collinear order, which this search leaves out, may be lower."], "caution": "Some of these results are doubtful; see the notes after them.", "values": {"magnetic_order_without_4f_moments": "antiferromagnetic", "kind_of_order_is_decided_in_this_method": false, "net_moment_without_4f_moments_μB_per_formula_unit": 0.0, "site_moments_without_4f_moments_μB": {"Pa": [0.9, -0.9]}, "list_of_orders": [{"order": "the ground state's order (spins opposed in 2/3 of the Pa–Pa pairs at 8.05 Å and 1/3 at 9.00 Å)", "energy_meV_per_magnetic_atom": -0.3}, {"order": "spins opposed in 2/3 of the Pa–Pa pairs at 8.05 Å and 2/3 at 9.00 Å", "energy_meV_per_magnetic_atom": -0.3}, {"order": "spins opposed in none of the Pa–Pa pairs at 8.05 Å and all at 9.00 Å", "energy_meV_per_magnetic_atom": 0.0}, {"order": "parallel spins", "energy_meV_per_magnetic_atom": 0}]}, "structure": {"cell": {"a": 8.046, "c": 23.121}, "sites": [["Rb", "9d", 0.5, 0, 0.5], ["Dy", "9e", 0.5, 0, 0], ["Pa", "3a", 0, 0, 0], ["S", "6c", 0, 0, 0.2696], ["S", "18h", 0.1662, 0.8338, 0.0635]], "relaxed_in": "r²SCAN+rVV10", "starting_structure": "a calculated one from the Alexandria database"}, "ground_state": {"method": "r²SCAN+rVV10", "program": "our DFT code", "energy_above_hull_meV_per_atom": 11}, "notes_on_the_results": {"notes": ["By their coarse meshes of k-points, the list's energies can be several meV off.", "The magnetic order is undecided, since the lowest states are too close to rank with confidence. One of them has a net moment of 1.0 μB per formula unit, and the values are for another. Spins are opposed in 2/3 of the Pa–Pa pairs at 8.05 Å and in 1/3 at 9.00 Å. The spins form alternating (101) layers, 6.7 Å apart. With its spins parallel, the net moment is 1.00 μB per formula unit, which counts the spin outside the spheres too. The spins lie 8.0 Å or more apart and hardly couple, so they would be paramagnetic at all but the lowest temperatures.", "This is the lowest state found from five collinear starts. The list's distances and energies, per Pa, are from rougher runs with fewer k-points, on the structure relaxed from parallel spins. With the full k-points, and relaxed only where that promised a gain, this state lies 0.3 meV per Pa below parallel spins. Relaxing this order promised next to no gain, so its structure is the one to which the parallel start relaxed. The gap depends on the order: in r²SCAN+rVV10 and on the same k-points, another state, with a net moment of 1.0 μB per formula unit, has a gap that is 0.06 eV narrower. The list leaves out the state without moments, which lies at +460.", "A further run with spin–orbit coupling gave no result, since in it the electrons did not reach self-consistency."]}}